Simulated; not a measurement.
{"formula": "Ca3Zn3Te2O12", "space_group": "Ia-3d", "property": "point defect", "of": {"defect": "Sb on Te's site"}, "method": {"name": "r²SCAN supercell at one k-point, searched from several starting structures in PBEsol, relaxed in VASP, given its energies by single points in our DFT code, corrected for its size, and set against HSE06's band edges", "program": "VASP 6.6.1 for the supercells' structures, with our DFT code for their energies, our DFT code for the band edges and the permittivity, and pydefect 0.10.1 for the correction", "known_error": "Twenty-four acceptors' levels were 0.26 eV from measured ones on average, and mostly too deep, and localised holes were up to 0.8 eV too deep; formation energies were 0.5 eV off for Schottky and Frenkel pairs, nearly all in halides, and a like calculation of neutral oxygen vacancies was 0.8 eV off. All those tests but the oxygen vacancies' had VASP's energies for the supercells, and not our DFT code's. The cells weren't relaxed again in our DFT code, which would usually change the energies only slightly. A capture's relaxation and emission peak are more sensitive to that."}, "notes": ["Charges from +1 to −1 were calculated, in a supercell of 80 atoms whose images lie 10.9 Å apart. There, at one mean-value k-point, away from Γ, VASP relaxed twelve defect structures with PBEsol, and then, with r²SCAN, the best at each charge that the defect held. A relaxation stops, often at its first step in the second functional, once it is predicted to gain under 4 meV more in the first or 8 meV in the second, and that gain is counted. One that runs out of steps may have up to 50 meV left. The size correction (after Kumagai and Oba) uses a static permittivity of 10.1.", "The remaining notes are on the crystal's structure and ground state.", "The gap in r²SCAN is typically 20 to 30% too narrow, by our tests."], "caution": "Some of these results are doubtful; see the notes after them.", "structure": {"cell": {"a": 12.575}, "sites": [["Ca", "24c", 0.125, 0, 0.25], ["Zn", "24d", 0.375, 0, 0.25], ["Te", "16a", 0, 0, 0], ["O", "96h", 0.0268, 0.0499, 0.6429]], "relaxed_in": "r²SCAN", "starting_structure": "a measured one from the Crystallography Open Database"}, "values": {"host_band_gap_eV": 4.23, "stable_charges": [0, -1], "further_charges_may_be_stable": true, "transition_levels": [{"charges": "0/-1", "above_valence_band_eV": 1.18, "below_conduction_band_eV": 3.05, "kind": "hole localised at the defect"}], "formation_energy_with_fermi_level_at_valence_band_top_eV": {"+1": null, "0": 1.42, "-1": 2.6}, "formation_energy_with_fermi_level_in_mid_gap_eV": 0.48, "growth_for_these_energies": {"favours_the_defect": "most", "chemical_potentials_from_elements_at_0_K_eV": {"Sb": -3.52, "Te": -2.78}, "in_equilibrium_with": ["O₂ gas at 1000 K and 1 bar", "solid Ca₃TeO₆ (structure by analogy)", "solid ZnO from the Materials Project", "solid Ca₂Sb₂O₇ from the Materials Project"]}, "unpaired_electrons": {"0": 1, "-1": 0}, "capture_of_a_carrier": {"charge_before": 0, "captures": "electron", "zero_phonon_line_eV": 3.05, "relaxation_energy_eV": 1.02, "mean_phonon_energy_meV": 51, "huang_rhys_factor": 19.8, "classical_barrier_to_nonradiative_capture_eV": 1.02, "emission_peak_if_radiative_eV": 2.03, "emission_width_at_300_K_eV": 0.62}}, "ground_state": {"method": "r²SCAN", "program": "our DFT code", "energy_above_hull_meV_per_atom": 0, "magnetic_order": "none"}, "notes_on_the_results": {"notes": ["Aligned by the mean electrostatic potential, HSE06's valence-band top lies 0.88 eV below r²SCAN's, and its conduction-band bottom 0.35 eV above r²SCAN's, whose gap is 3.00 eV with the supercell's settings. These values leave out spin–orbit coupling, which hardly changes the ground state's gap. Unless it is said below, a deep level stays put while those edges move, so its depth changes by that edge's shift.", "The formation energies and levels are from single points in our DFT code with r²SCAN, at the same k-point, on the structures that VASP relaxed: the perfect cell's and the defect's at charges of +1, 0 and −1, and also as the trapped hole distorts it. The elements' energies are our DFT code's too, as the chemical potentials are. The structures, the spins, the orbitals that decide which states count and the relaxation that follows a capture are VASP's. So are r²SCAN's own gap and band edges above, and the energy by which the perfect crystal traps a carrier, which therefore compares only roughly with the energies here.", "At the level (0/−1) the hole is localised on a single O (one with 2 Ca, 1 Sb and 1 Zn neighbours). Its energy is taken from the orbital that it empties, in the distorted cell with that orbital filled, since r²SCAN would spread it out, and moves with the valence-band top from r²SCAN to HSE06. It isn't known whether the defect can turn positive, since no starting structure put a second hole into the first one's distortion.", "At a charge of −1, it has 6 O at 1.99 Å, where Te had 6 O at 1.93 Å. At a charge of 0 the defect has the localised hole. 68% of its orbital is on one O, with 9% on another O nearby. The first O's bond to Zn, of 1.90 Å, lengthens by 0.05 Å, its bond to Sb, of 1.99 Å, lengthens by 0.09 Å, and its 2 bonds to Ca, of 2.37 to 2.46 Å, lengthen by between 0.15 and 0.21 Å.", "At a charge of +1 it or the atoms near it can rearrange, but the best such structure that was found didn't come out stable: it has 6 O at 1.91 to 2.14 Å, where Te had 6 O at 1.93 Å, and lies 0.3 Å off the site, and one O atom has moved 0.9 Å off its site, and two O have formed a bond of 1.58 Å.", "At a charge of 0 the defect can capture an electron from the conduction-band bottom, which frees 3.05 eV. The atoms then move, by 2.4 amu^½ Å in mass-weighted distance, and give 1.02 eV to phonons, so the emission peaks at 2.03 eV. Of that relaxation, 0.34 eV is the correction for the cell's size, mostly for the ions' polarisation beyond it. The motion and its forces are only those within the cell. By the forces that set off that motion, the phonons' mean energy is 51 meV, and so the Huang–Rhys factor is 20. That makes the band 0.54 eV wide at half its height in the cold, and 0.62 eV at 300 K. The two states' parabolas cross 1.0 eV up, which is the classical barrier to capture without light. Any error in HSE06's gap passes into these energies. Stiff modes rule the phonons' mean energy, so the Huang–Rhys factor is a lower bound. In our tests in GaN, this method's emission peaks were 0.15 to 0.9 eV too low.", "By this method a hole also traps itself in the perfect crystal, by 0.45 eV, so no more than the rest of its depth binds it to the defect.", "O₂ is taken as no richer than at 1000 K and 1 bar, and all else is at 0 K. With the Fermi level less than 1.64 eV below the conduction-band bottom its energy is below zero, so it would form until it had pushed the Fermi level back.", "Only the nearest neighbours are listed, so longer bonds may be left out. HSE06 often makes so wide a gap too narrow, by a few tenths of an eV or, in the widest, by over 2 eV, so levels may lie further from one edge or both than is given, and one just inside the true gap may be missed. The edges' error also passes into the formation energies of charged states, and of those with a shallow or localised carrier.", "With two or more holes, this defect may have a lower structure than the search found, since two O atoms can then bond, and not every pair was tried. So the values that this is likeliest to change aren't given, and the others are for the structures that were found."]}, "run_times": {"this_property": ["Our DFT code, r²SCAN single point (80 atoms, 3×3×3 k-mesh): 11 s on 16 vCPUs (AMD EPYC).", "Our DFT code, HSE06 single point (80 atoms, 2×2×2 k-mesh): 2.8 min on 32 vCPUs (AMD EPYC).", "Our DFT code, r²SCAN single point with band energies (80 atoms, 3×3×3 k-mesh, bands at 4 k-points): 17 s on 16 vCPUs (AMD EPYC).", "Our DFT code, r²SCAN DFPT Γ-point phonons, permittivity and Born charges with their ground state (80 atoms, 3×3×3 k-mesh, further k-points of its own for the field's response): 24 min on 16 vCPUs (Intel Xeon).", "pydefect, finite-size charge corrections, 19 runs: 2 to 5 s each on 4 vCPUs, summing to 47 s.", "Our DFT code, r²SCAN single point, 5 runs (80 atoms, 1 k-point): from 51 s to 2.4 min (spin-polarised) on 4 vCPUs (Intel Xeon), summing to 6.2 min.", "Our DFT code, r²SCAN single point with band energies, 2 runs (80 atoms, 3×3×3 k-mesh, bands at 11 k-points): 88 s to 5.2 min each on 4 vCPUs (Intel Xeon).", "Its runs, timed or not, include those on the perfect crystal, and any on an element, but not those behind its hull of competing phases."]}}